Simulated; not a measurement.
{"formula": "K(H2S)(SH)", "space_group": "Cmc2_1", "property": "refractive index and optical absorption", "method": {"name": "r²SCAN+rVV10 by independent particles, moved to HSE06's gap, without excitons, local fields, phonons or spin–orbit coupling", "program": "dft", "known_error": "In our tests on 54 crystals with direct gaps over 1.2 eV, it missed the refractive index measured below the gap by 3% on average, while Abbe numbers were about a quarter too high, and absorption near the edge was often only half the measured."}, "notes": ["Local fields would lower the index and the absorption most for light polarised perpendicular to its layers. In our tests on four layered semiconductors, that index less the one within the layers was 0.2 to 0.6 too high, so a large birefringence may be half the real one, and a small one many times too small or of the wrong sign.", "The remaining notes are on the crystal's structure and ground state.", "The gap in r²SCAN+rVV10 is typically 20 to 30% too narrow, by our tests."], "caution": "The crystal's structure or ground state is in some doubt; see the notes after the results.", "structure": {"cell": {"a": 5.821, "b": 12.143, "c": 5.707}, "sites": [["K", "4a", 0, 0.2361, 0], ["H", "4a", 0, 0.4681, 0.3401], ["H", "8b", 0.1699, 0.0143, 0.5262], ["S", "4a", 0, 0.0911, 0.5086], ["S", "4a", 0, 0.3808, 0.4875]], "relaxed_in": "r²SCAN+rVV10", "starting_structure": "a calculated one, made by putting other elements into a structure from the Materials Project or the Crystallography Open Database and relaxing it with the learned potential PET-OMat"}, "values": {"refractive_index_at_long_wavelengths": 1.83, "electronic_permittivity": 3.34, "refractive_index_at_589_nm": 1.88, "refractive_index_at_589_nm_by_polarisation": {"along a": 1.92, "along b": 1.91, "along c": 1.8}, "birefringence_at_long_wavelengths": 0.103, "birefringence_at_589_nm": 0.119, "abbe_number": 24, "onset_of_direct_absorption_at_1_per_μm_eV": 4.89, "onset_above_band_gap_eV": 0.12, "onset_of_direct_absorption_at_10_per_μm_eV": 5.01, "direct_absorption_at_589_nm_per_μm": 0, "efficiency_of_an_ideal_solar_cell_0.5_μm_thick_by_direct_absorption_percent": 0.0}, "ground_state": {"method": "r²SCAN+rVV10", "program": "dft", "energy_above_hull_meV_per_atom": 28, "magnetic_order": "none"}, "notes_on_the_results": {"notes": ["Every transition is moved up by 0.63 eV, which makes the least direct gap 4.77 eV, as in HSE06. That is also its band gap.", "The transition across r²SCAN+rVV10's least direct gap, at Γ, is allowed: its Kane energy 2|p|²/m is 1.85 eV, as a mean over polarisations (0.00 along a, 0.00 along b and 5.5 along c).", "Some polarisation reaches 1 per μm at 4.78 eV, and at 4.92 eV all of them do, a spread of 0.14 eV. By axis, it is first reached at 4.92 eV along a, 4.92 eV along b and 4.78 eV along c.", "Up to 12 eV, the mean ε₂, smoothed by 0.1 eV, has 5 peaks, of which the lowest in energy and the most prominent are 4.6 at 5.4 eV, 4.5 at 6.6 eV, 5.2 at 9.9 eV and 3.4 at 11.0 eV.", "The onsets share the error of HSE06's gap. In our tests on crystals other than halides to which it gave 4 to 6 eV, HSE06 missed 14 measured band gaps by 0.4 eV on average, nearly always too narrow, and 28 edges of absorption by as much, either way.", "The remaining notes are on the crystal's structure and ground state.", "The crystal's relaxation moved far from the starting structure."]}, "run_times": {"this_property": ["HSE06 single point with band energies (12 atoms, 36 k-points, bands at 5 k-points): 19 s on 16 vCPUs (Intel Xeon).", "r²SCAN+rVV10 single point with independent-particle optics (12 atoms, 96 k-points, 48-point k-mesh for the optics, 66 bands, k·p interpolation between the k-points): 54 s on 4 vCPUs (Intel Xeon).", "r²SCAN+rVV10 single point with independent-particle optics (12 atoms, 96 k-points, 1 k-point for the optics, 23 empty bands): 31 s on 4 vCPUs (Intel Xeon).", "Together these used 11 vCPU-minutes."]}}